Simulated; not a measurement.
{"formula": "CaScH5", "space_group": "C2/c", "property": "band gap", "method": {"name": "HSE06, without phonons or spin–orbit coupling, but for the values that name the coupling", "program": "dft", "known_error": "In our tests on 150 semiconductors to which it gave 1 to 4 eV, HSE06 missed the measured gap by 0.3 eV on average, and was up to about 1 eV too narrow in ionic ones."}, "notes": ["HSE06's band edges were sought on its k-mesh, at points where the ground state's bands lie at or near their edges, and where its own levels pointed to a narrower gap. So a place that symmetry doesn't fix is usually taken from those bands, and is only rough.", "Coordinates of k are in the reciprocal axes of the conventional cell."], "values": {"band_gap_eV": 2.13, "gap_type": "indirect", "valence_top_at": "Γ", "conduction_bottom_at": "near k = (0.52, 0, 0.06)", "least_direct_gap_eV": 3.13, "least_direct_gap_at": "Γ", "band_gap_with_spin_orbit_eV": 2.13}, "structure": {"cell": {"a": 3.888, "b": 14.187, "c": 5.082, "beta": 92.62}, "sites": [["Ca", "4e", 0, 0.1741, 0.25], ["Sc", "4e", 0, 0.4254, 0.25], ["H", "4e", 0, 0.8739, 0.25], ["H", "8f", 0.0036, 0.3141, 0.0073], ["H", "8f", 0.229, 0.463, 0.5953]], "relaxed_in": "r²SCAN", "starting_structure": "a calculated one, made by putting other elements into a structure from the Materials Project or the Crystallography Open Database and relaxing it with the learned potential PET-OMat"}, "ground_state": {"method": "r²SCAN", "program": "dft", "energy_above_hull_meV_per_atom": 34, "band_gap_eV": 1.46, "magnetic_order": "none"}, "notes_on_the_results": {"notes": ["Spin–orbit coupling doesn't change the gap in r²SCAN on this structure, and so is taken not to change HSE06's."]}, "run_times": {"this_property": ["HSE06 single point with band energies (14 atoms, 108 k-points, bands at 3 k-points): 15 s on 16 vCPUs (AMD EPYC).", "r²SCAN+SOC single point with band energies (14 atoms, 72 k-points, with a search for the band edges over many further k-points): 19 s on 16 vCPUs (Intel Xeon).", "Together these used 9.1 vCPU-minutes.", "Of these, the runs added for a study of the band edges with spin–orbit coupling (methods run: r²SCAN+SOC) used 5.1 vCPU-minutes.", "A calculation may also rest on runs that weren't added for it."]}}